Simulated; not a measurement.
{"formula": "YbYS3", "space_group": "Cmcm", "property": "band gap", "method": {"name": "HSE06, without phonons or spin–orbit coupling", "program": "dft", "known_error": "We have no test on such magnets, and in our tests on 44 magnetic insulators of 3d metals HSE06 missed the measured gap by 0.7 eV on average."}, "notes": ["Whether the gap is direct is judged in the zone of the magnetic cell, which is twice as large as the crystal's primitive cell and folds its bands.", "Spin–orbit coupling, which is left out, splits a partly filled f shell, and may change this gap markedly.", "The remaining notes are on the crystal's structure and ground state.", "r²SCAN binds trivalent Yb too weakly, by about 0.6 eV for each Yb atom beyond its usual error, and divalent YbCl₂ by 0.4, in our tests against measurement. It also puts Yb's filled 4f levels too high, which narrows the gap of a compound of divalent Yb or closes it.", "r²SCAN can choose the wrong magnetic order, or give one to a crystal that really has none."], "caution": "The crystal's structure or ground state is in some doubt; see the notes after the results.", "structure": {"cell": {"a": 3.793, "b": 12.473, "c": 9.424}, "sites": [["Yb", "4a", 0, 0, 0], ["Y", "4c", 0, 0.2508, 0.25], ["S", "4c", 0, 0.9057, 0.25], ["S", "8f", 0, 0.3548, 0.571]], "relaxed_in": "r²SCAN", "starting_structure": "a guess, made by putting other elements into another crystal's structure, and relaxing or resizing it with learned potentials"}, "values": {"band_gap_eV": 1.62, "gap_type": "indirect", "least_direct_gap_eV": 1.69, "band_gap_with_spin_orbit_eV": null, "sizes_of_the_largest_moments_within_atomic_spheres_μB": {"Yb": 0.97}}, "ground_state": {"method": "r²SCAN", "program": "dft", "energy_above_hull_meV_per_atom": 43, "band_gap_eV": 0.12, "band_gap_with_spin_orbit_eV": 0.08, "magnetic_order": "antiferromagnetic", "kind_of_order_is_decided_in_this_method": false}, "notes_on_the_results": {"notes": ["HSE06 with spin–orbit coupling isn't set up here for magnets. The change that the coupling makes in r²SCAN would leave a gap of 1.58 eV, but what it does to this partly filled shell there needn't hold in HSE06.", "The remaining notes are on the crystal's structure and ground state.", "Learned potentials relaxed some other structures of this formula and put them higher, and DFT didn't calculate them, so one may still be lower.", "The magnetic order is undecided, since the states that were compared may fill their orbitals differently."]}, "run_times": {"this_property": ["HSE06 single point with band energies, 2 runs (20 atoms, 20 k-points, spin-polarised): 58 min (bands at 7 k-points) and 63 min (bands at 5 k-points) on 16 vCPUs (AMD EPYC)."]}}